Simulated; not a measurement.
{"formula": "Rb3Na2NpF9", "space_group": "P-3m1", "property": "a calculation that gave no result", "of": {"calculation": "an absorption spectrum", "settings": {"gap": "HSE06", "wavelength": 589, "thickness": 500}}, "method": {"name": "an absorption spectrum, for the crystal as relaxed in r²SCAN", "program": "dft"}, "notes": ["The remaining notes are on the crystal's structure and ground state.", "A partly filled 5f shell has several states in r²SCAN, and a calculation can end in one that is up to 0.1 eV per atom above the lowest, with another gap and another ranking of the magnetic orders.", "The ground state's moments on neptunium are the spins alone, without the orbital moments that spin–orbit coupling brings. The real moments on neptunium, and their order, may be quite different, or they may vanish.", "With moments on an open 5f shell, the gap in r²SCAN was typically one to two thirds of HSE06's in our tests, both without spin–orbit coupling, which may narrow them.", "r²SCAN can choose the wrong magnetic order, or give one to a crystal that really has none."], "caution": "The crystal's structure or ground state is in some doubt; see the notes after the results.", "structure": {"cell": {"a": 6.21, "c": 8.046}, "sites": [["Rb", "1a", 0, 0, 0], ["Rb", "2d", "1/3", "2/3", 0.251], ["Na", "2d", "1/3", "2/3", 0.8412], ["Np", "1b", 0, 0, 0.5], ["F", "3e", 0.5, 0, 0], ["F", "6i", 0.1614, 0.8386, 0.6607]], "relaxed_in": "r²SCAN", "starting_structure": "a calculated one from the Alexandria database"}, "ground_state": {"method": "r²SCAN", "program": "dft", "energy_above_hull_meV_per_atom": 47, "magnetic_order": "antiferromagnetic", "kind_of_order_is_decided_in_this_method": false}, "notes_on_the_results": {"notes": ["The electrons settled in another state when the spectrum was calculated.", "The remaining notes are on the crystal's structure and ground state.", "Its orders lie further apart than couplings of spins could put them, mostly by their fillings of the 5f orbitals, so the order is in doubt."]}, "run_times": {"this_calculation": ["r²SCAN single point with independent-particle optics (30 atoms, 72 k-points, 1 k-point for the optics, 70 empty bands, spin-polarised): 2.8 min on 16 vCPUs (Intel Xeon)."]}}